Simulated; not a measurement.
{"formula": "RbAgPuSe3", "space_group": "Cmcm", "property": "electric field gradients and quadrupole couplings", "method": {"name": "r²SCAN+rVV10", "program": "dft", "known_error": "In our tests on 74 crystals, none a known magnet or with a U, 83 quadrupole couplings lay typically 10% from the measured ones, but small ones can be far off, and in four salts with nearly degenerate d orbitals Fe's Mössbauer splittings were mostly 1.6 to 3 times too large."}, "notes": ["The gradients are for atoms at rest. Vzz is the tensor's principal value of largest size. A coupling is the size of eQVzz/h, for the isotope's tabulated quadrupole moment Q (Stone, IAEA, INDC(NDS)-0833, 2021). A site's number counts its element's sites in the structure's order.", "Spin–orbit coupling is left out, which can move the gradients at and beside Pu. In our tests it moved some heavy elements' by next to nothing, and Bi's in Bi₂Se₃ by over half.", "The gradients are those of the magnetic state, whose order, uneven filling of the orbitals or slight distortion can give a site a gradient or an asymmetry that the structure's symmetry forbids. Where it makes a site's atoms differ, the largest is given. An NQR line leaves out the hyperfine field of that order, which would split it.", "The remaining notes are on the crystal's structure and ground state.", "A partly filled 5f shell has several states in r²SCAN, and a calculation can end in one that is up to 0.1 eV per atom above the lowest, with another gap and another ranking of the magnetic orders.", "r²SCAN puts the filled 5f levels of plutonium too high and the empty ones too low, so the real gap may be much wider than r²SCAN's.", "r²SCAN+rVV10 can choose the wrong magnetic order, or give one to a crystal that really has none."], "caution": "The crystal's structure or ground state is in some doubt; see the notes after the results.", "structure": {"cell": {"a": 4.249, "b": 14.728, "c": 10.815}, "sites": [["Rb", "4c", 0, 0.2536, 0.25], ["Ag", "4c", 0, 0.5429, 0.25], ["Pu", "4a", 0, 0, 0], ["Se", "4c", 0, 0.9357, 0.25], ["Se", "8f", 0, 0.3738, 0.54]], "relaxed_in": "r²SCAN+rVV10", "starting_structure": "a calculated one from the Open Quantum Materials Database"}, "values": {"sites": {"Rb": {"Vzz_1e21_V_per_m2": 1.63, "asymmetry": 0.02, "Vzz_axis": "along a", "isotope": "87Rb", "quadrupole_coupling_size_MHz": 5.26, "highest_NQR_line_MHz": 2.63}, "Ag": {"Vzz_1e21_V_per_m2": -3.33, "asymmetry": 0.12}, "Pu": {"Vzz_1e21_V_per_m2": null}, "Se1": {"Vzz_1e21_V_per_m2": 8.87, "asymmetry": 0.67}, "Se2": {"Vzz_1e21_V_per_m2": 8.42, "asymmetry": 0.1}}}, "ground_state": {"method": "r²SCAN+rVV10", "program": "dft", "energy_above_hull_meV_per_atom": 0, "magnetic_order": "antiferromagnetic"}, "notes_on_the_results": {"notes": ["In 10²¹ V/m², Vzz comes out as −22.6 (asymmetry 0.78) at Pu. That isn't given as a value, since the f shell may be partly filled, and this calculation can't be relied on for which of its orbitals are filled.", "The remaining notes are on the crystal's structure and ground state.", "The ground state's moments on plutonium are the spins alone, without the orbital moments that spin–orbit coupling brings. The real moments on plutonium, and their order, may be quite different, or they may vanish.", "The ground state's band edges weren't searched for again with spin–orbit coupling, so its gap with that may be too wide."]}, "run_times": {"this_property": ["r²SCAN+rVV10 single point with electric field gradients (24 atoms, 60 k-points, spin-polarised): 2.9 min on 16 vCPUs (Intel Xeon)."]}}